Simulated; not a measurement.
{"formula": "Na2SrUF8", "space_group": "I-4m2", "property": "orbital make-up of the electronic states", "method": {"name": "r²SCAN+U (U = 1 eV on uranium), with Löwdin's projections of the states", "program": "dft", "known_error": "We haven't tested it with a U on an f shell, and without a U another choice of orbitals often changes a share by 10 to 60% of itself, and typically moves a centre by 0.1 eV, or by 0.3 for an early metal's d and 0.7 for a metal's p."}, "notes": ["The DFT code projects the states on free atoms' orbitals, made orthogonal by Löwdin's method, and our own script averages over energy, so counts and shares are approximate.", "A shell's centre is the mean energy of the middle 80% of its filled states, over all its element's atoms, and its marks are the means around their 10% and 90% points. Its count includes its share of the bonds, so a formally empty shell has one too.", "What a shell has below the lowest energy that is counted, as in the 2s bands of N, O and F, is left out, so its count can be short.", "Energies are from the valence-band top, and states are counted down to −12 eV. A shell may have gaps between its marks, so its centre is a mean and needn't be a level. Weight in a distant band can pull a mark far out, and the centre too.", "The U lowers the filled states of the shell that it acts on and raises the empty ones, so these figures depend on its size.", "In reality the 5f states of U are much changed by spin–orbit coupling and by correlation, which are left out, so their figures are only a rough guide.", "The shares of the highest filled and the lowest empty state are means over any states that are degenerate with them. Those within 0.3 eV can differ, since a flatter band nearby can outweigh that state.", "The rest of the states lies in shells that aren't named, such as most elements' outer s, or in no orbital, as between the atoms. Most metals' empty p shells aren't projected on, so their neighbours' counts and shares take in part of that weight.", "The empty d shell of Sr is projected on for the shares, and not for the counts.", "The d shells of Sr and U are wide enough to take in part of the neighbours' states, so their weight in the filled states can be too high.", "The remaining notes are on the crystal's structure and ground state.", "The ground state's moments on uranium are the spins alone, without the orbital moments that spin–orbit coupling brings. The real moments on uranium, and their order, may be quite different, or they may vanish.", "In our tests on UO₂, CeO₂ and CeF₃, the gap in r²SCAN+U was about 1 to 3 eV too narrow (against the measured gaps in Chen and Kaltsoyannis, J. Phys. Chem. C 126, 11426, 2022; Lukens et al., Chemical Science, 2023; and Itoh et al., Journal of Luminescence, 2009).", "With spin–orbit coupling a gap in r²SCAN+U is usually too narrow, so it needn't be nearer the real one than the gap without.", "r²SCAN+U can choose the wrong magnetic order, or give one to a crystal that really has none."], "caution": "The crystal's structure or ground state is in some doubt; see the notes after the results.", "structure": {"cell": {"a": 5.566, "c": 11.218}, "sites": [["Na", "2a", 0, 0, 0], ["Na", "2c", 0, 0.5, 0.25], ["Sr", "2b", 0, 0, 0.5], ["U", "2d", 0, 0.5, 0.75], ["F", "16j", 0.2367, 0.2609, 0.8685]], "relaxed_in": "r²SCAN+U (U = 1 eV on uranium)", "starting_structure": "a calculated one from the Alexandria database"}, "values": {"filled_shells": {"U 6d": {"electrons_per_atom": 1.1, "centre_eV": -5.49, "lower_mark_eV": -5.8, "upper_mark_eV": -5.0}, "U 5f": {"electrons_per_atom": 2.6, "centre_eV": -1.06, "lower_mark_eV": -4.8, "upper_mark_eV": 0.0}, "F 2p": {"electrons_per_atom": 5.6, "centre_eV": -4.43, "lower_mark_eV": -5.6, "upper_mark_eV": -3.5}}, "shares_within_0.3_eV_of_the_valence_band_top_percent": {"U 5f": 91, "F 2p": 7, "the rest": 1}, "shares_within_0.3_eV_of_the_conduction_band_bottom_percent": {"U 5f": 94, "F 2p": 5, "the rest": 1}, "shares_of_the_highest_filled_state_percent": {"U 5f": 91, "F 2p": 8, "the rest": 1}, "shares_of_the_lowest_empty_state_percent": {"U 5f": 95, "F 2p": 4, "the rest": 1}, "other_spins_edge_below_the_valence_band_top_eV": 3.2, "other_spins_edge_above_the_conduction_band_bottom_eV": 1.06, "top_and_bottom_have_opposite_spins": false}, "ground_state": {"method": "r²SCAN+U", "program": "dft", "energy_above_hull_meV_per_atom": 14, "magnetic_order": "ferromagnetic", "kind_of_order_is_decided_in_this_method": false}, "notes_on_the_results": {"notes": ["The remaining notes are on the crystal's structure and ground state.", "The magnetic order is undecided, since the lowest states are too close to rank with confidence.", "An order of the f orbitals strains the crystal by up to 1.2% and shifts atoms by up to 0.04 Å, which is averaged out in the structure that is given.", "The electrons with a U may settle in several states, and this is the lowest that a search found in this cell. An order of f orbitals can distort a crystal far more here than it really does."]}, "run_times": {"this_property": ["r²SCAN+U single point with density of states, 2 runs (12 atoms, 5×5×5 k-mesh, 11×11×11 k-mesh for the density of states, spin-polarised): 95 s to 2.1 min each on 16 vCPUs (Intel Xeon).", "Of these, the runs added for the analysis of the shells (methods run: r²SCAN+U) used 34 vCPU-minutes.", "Of these, the runs added for the analysis of the band edges (methods run: r²SCAN+U) used 25 vCPU-minutes.", "A calculation may also rest on runs that weren't added for it."]}}